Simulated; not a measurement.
{"material": "amorphous SiO₂/largely crystalline HfO₂ with an oxide layer of 75% Sc and 25% Ga", "family": "dipole layers between amorphous silica and largely crystalline hafnia", "design": {"dopant": "Ga", "codopant": "Sc", "share": 75}, "added_cations_1e14_per_cm2": {"Ga": 1.81, "Sc": 5.44}, "method": "Learned potentials made this structure. NEP89 quenched the two films, and PET-MAD relaxed them, and then, with every mass set to 25 u, melted the middle of the stack at 5000 K, held it at 3200 K for 4.5 ps, cooled it to 1400 K in 9 ps and then to 100 K, and relaxed it. r²SCAN at 500 eV (PAW, Γ point, dipole correction) then relaxed it for up to 12 steps, towards 0.12 eV/Å. Atoms tagged 0 stayed where the potentials put them, and those tagged 2 moved as one body. The undoped stacks' and crystalline oxides' values were calculated beforehand in the DFT code, with the same PAW files. A threshold shift is the vacuum step of a blank, which is the same stack with a layer of HfO₂, less this stack's.", "check_against_measurements": "This method missed its check: for six elements, differences between mean shifts were 0.32 V off, where 0.25 was allowed and predicting no change gives 0.44. That supports a large change's direction, and not its size. The other quantities are unchecked. No measured shift was compared for Ga. Measured with Sc alone, in other stacks: −0.05 V for a whole film of its oxide, with fixed charge taken out (Adachi et al., ECS Transactions 11(4), 157, 2007).", "limits": "There is no silicon channel, gate metal or fixed charge, and the layer was put at the interface by hand. The potentials have no explicit long-range electrostatics. PET-MAD's energies favour large dipoles more than r²SCAN's do, so it probably exaggerates differences between layers. The slab's free faces can set its gap. The melt's height is fixed by an assumed volume for each oxide, which the added thickness mostly repeats.", "note": "This is one small glass. Its step scatters from glass to glass by 0.6 to 1.2 V, depending on the layer, so only the mean of many is a prediction. A state's shares are as the DFT code divides it among the atoms, and another division would give other shares.", "zero_of_the_shifts": "The blank only adds HfO₂ to HfO₂, which should shift nothing, yet its vacuum step lies 0.26 ± 0.05 V from that of the stack with no layer, for an unknown cause. So the zero of these shifts is unsure by about that much, and those from the blank were mostly more negative than the measured ones. This layer's mean shift is negative from the blank and positive from the stack with no layer, so the calculation doesn't show which way it moves a threshold.", "threshold_shift_of_all_cells_V": {"mean": -0.206, "standard_error": 0.065, "cells": 125, "mean_from_the_stack_with_no_layer": 0.062}, "r2SCAN": {"vacuum_step_hafnia_less_silica_eV": -1.788, "slab_gap_eV": 3.94, "highest_filled_state_shares": {"O": 0.94, "Si": 0.0, "Hf": 0.03, "Sc": 0.02, "Ga": 0.0}, "lowest_empty_state_shares": {"O": 0.34, "Si": 0.0, "Hf": 0.25, "Sc": 0.39, "Ga": 0.02}, "threshold_shift_V": -0.157, "largest_force_left_eV_per_angstrom": 0.076, "dopants": {"Ga": {"effective_coordination_number": 3.68, "oxygen_bond_angstrom": 1.835, "share_of_its_oxygens_on_Si": 0.38, "share_of_its_oxygens_on_Hf": 0.62}, "Sc": {"effective_coordination_number": 4.74, "oxygen_bond_angstrom": 2.064, "share_of_its_oxygens_on_Si": 0.28, "share_of_its_oxygens_on_Hf": 0.76}}, "Si_O_Si_bridges": 42, "oxygens_on_one_Si": 12, "O_O_bonds": 0}, "structure_from_the_learned_potentials": {"cell_angstrom": [10.5, 10.5, 29.0], "elements": "O O O O O Si Si O Si Si Si Si O O O O O O Si O O O Si O Si Si O Si Si O O O O O O Si O O O O Si O O O O Si Si Si O O O Si Si Si O O O O O O O Si O O O Si O O Si Si O O Hf Hf O Hf Hf O Hf O O O O O Hf O O O O Hf O O Hf Hf Hf Hf Hf O Hf O O Hf Hf O O O O O O O O Hf O O Hf O Hf O O O O O Hf O O Hf O O O O O Hf O O O O Hf O Hf O O O Hf O O Sc O Sc O Sc Sc Sc O Ga O O O O O Sc Ga O O O", "tags": "11100010101011010011110001001100010111001110101101010011110111000111000021212112221112111112212111112221211122222222222121111112212221112112122211111111111111111111", "positions_angstrom": [[7.439, 0.812, 9.895], [0.95, 8.095, 9.3], [2.145, 8.758, 15.501], [3.056, 2.138, 5.41], [9.836, 2.84, 7.703], [6.588, 8.017, 8.66], [0.223, 6.195, 16.253], [6.633, 6.939, 7.456], [2.58, 8.238, 9.342], [5.746, 5.693, 6.968], [4.176, 5.782, 13.467], [9.728, 3.36, 6.149], [8.894, 9.308, 10.766], [6.834, 2.656, 14.985], [7.892, 8.933, 8.505], [2.909, 6.79, 13.145], [4.562, 0.267, 6.578], [6.863, 2.815, 7.643], [8.226, 7.731, 10.808], [1.859, 2.849, 11.951], [5.501, 6.2, 12.573], [6.727, 7.542, 10.189], [1.737, 2.535, 6.244], [1.404, 1.349, 7.32], [3.181, 6.99, 6.823], [0.336, 6.669, 9.817], [0.522, 5.616, 8.652], [4.098, 9.515, 7.444], [6.918, 6.633, 13.261], [4.401, 9.636, 13.263], [2.936, 9.624, 8.596], [5.341, 8.984, 8.333], [10.031, 4.957, 6.274], [2.689, 0.449, 11.406], [1.696, 6.51, 6.422], [1.399, 1.489, 11.197], [3.012, 8.104, 10.89], [5.216, 8.936, 15.822], [3.284, 7.019, 8.458], [5.412, 4.876, 8.329], [4.023, 0.506, 12.38], [0.865, 1.766, 9.679], [9.706, 4.901, 16.228], [1.871, 3.975, 7.012], [0.911, 8.481, 12.58], [6.883, 3.196, 6.048], [1.987, 7.444, 11.999], [2.722, 3.016, 13.349], [3.531, 8.483, 6.321], [8.946, 6.652, 19.693], [0.426, 2.668, 5.288], [5.642, 9.352, 14.287], [5.512, 3.273, 8.443], [0.095, 1.511, 8.276], [9.25, 6.783, 10.037], [1.787, 3.144, 14.636], [3.725, 4.281, 13.126], [1.831, 5.967, 16.216], [6.562, 4.777, 5.919], [5.35, 0.739, 11.484], [8.082, 7.305, 12.32], [8.449, 10.219, 9.31], [9.449, 0.382, 8.178], [4.343, 6.039, 6.243], [8.344, 2.953, 5.441], [6.479, 1.741, 10.889], [5.638, 2.778, 9.947], [4.538, 6.065, 15.005], [0.892, 5.282, 7.114], [4.426, 1.811, 6.201], [4.299, 2.592, 7.624], [5.72, 2.302, 5.353], [7.345, 1.753, 23.282], [0.564, 2.82, 19.561], [2.092, 0.609, 23.701], [0.232, 7.922, 19.555], [3.844, 1.759, 23.281], [5.572, 9.384, 20.092], [8.829, 5.186, 18.127], [2.089, 5.863, 23.709], [0.341, 3.012, 21.703], [9.092, 8.302, 23.651], [7.331, 6.571, 17.637], [9.093, 9.256, 19.958], [3.989, 2.923, 19.502], [5.596, 0.609, 23.705], [9.261, 1.649, 16.811], [5.606, 4.252, 20.031], [0.864, 3.745, 17.828], [8.924, 0.1, 18.117], [7.086, 3.922, 17.826], [0.339, 5.538, 21.895], [3.84, 7.013, 23.279], [0.34, 9.368, 15.64], [9.092, 9.67, 22.172], [1.857, 0.109, 18.231], [7.308, 7.903, 19.663], [0.108, 6.406, 17.95], [8.224, 0.932, 15.142], [3.874, 6.936, 17.834], [9.09, 5.861, 23.712], [0.341, 1.756, 23.282], [5.593, 9.674, 22.176], [3.799, 9.8, 18.227], [5.592, 5.865, 23.708], [7.101, 9.142, 18.109], [10.107, 7.44, 15.494], [0.04, 0.988, 19.045], [7.344, 0.288, 21.884], [5.591, 3.051, 23.656], [9.093, 3.047, 23.664], [2.091, 9.676, 22.173], [2.088, 8.304, 23.645], [0.341, 8.264, 21.692], [7.342, 7.01, 23.281], [0.341, 0.291, 21.886], [9.091, 4.42, 22.19], [7.351, 3.01, 21.703], [5.588, 8.305, 23.651], [6.757, 10.471, 14.145], [3.842, 8.265, 21.693], [6.856, 0.804, 16.826], [2.204, 5.41, 18.227], [5.554, 6.906, 19.744], [2.132, 4.186, 20.048], [5.694, 0.292, 18.498], [9.144, 3.866, 19.724], [7.346, 8.26, 21.695], [3.841, 5.537, 21.896], [1.964, 9.362, 20.001], [3.845, 0.291, 21.889], [5.592, 4.425, 22.187], [2.094, 3.05, 23.656], [9.39, 2.451, 14.358], [8.724, 9.586, 16.278], [9.71, 10.139, 14.113], [0.34, 7.012, 23.278], [3.886, 4.381, 18.042], [3.814, 8.189, 19.544], [9.09, 0.604, 23.702], [2.06, 6.889, 19.621], [7.344, 5.537, 21.895], [2.089, 4.423, 22.185], [3.844, 3.013, 21.7], [3.718, 1.701, 13.431], [7.905, 3.527, 13.583], [1.135, 6.293, 11.177], [0.309, 2.713, 15.861], [4.776, 2.035, 17.667], [3.533, 7.509, 15.907], [7.247, 8.207, 16.308], [5.522, 5.511, 18.338], [2.381, 1.72, 19.306], [6.233, 2.588, 16.67], [7.606, 5.425, 14.008], [5.412, 1.617, 20.022], [1.191, 0.695, 16.42], [0.061, 0.885, 11.818], [6.607, 7.944, 14.201], [7.156, 2.842, 19.723], [10.181, 9.779, 12.398], [7.641, 1.04, 19.237], [7.322, 2.543, 11.967], [0.328, 9.135, 17.877]]}, "structure_after_r2SCAN": {"cell_angstrom": [10.5, 10.5, 29.0], "elements": "O O O O O Si Si O Si Si Si Si O O O O O O Si O O O Si O Si Si O Si Si O O O O O O Si O O O O Si O O O O Si Si Si O O O Si Si Si O O O O O O O Si O O O Si O O Si Si O O Hf Hf O Hf Hf O Hf O O O O O Hf O O O O Hf O O Hf Hf Hf Hf Hf O Hf O O Hf Hf O O O O O O O O Hf O O Hf O Hf O O O O O Hf O O Hf O O O O O Hf O O O O Hf O Hf O O O Hf O O Sc O Sc O Sc Sc Sc O Ga O O O O O Sc Ga O O O", "tags": "11100010101011010011110001001100010111001110101101010011110111000111000021212112221112111112212111112221211122222222222121111112212221112112122211111111111111111111", "positions_angstrom": [[7.393, 0.761, 9.941], [0.93, 8.076, 9.316], [1.665, 8.534, 15.499], [3.056, 2.138, 5.41], [9.836, 2.84, 7.703], [6.588, 8.017, 8.66], [-0.326, 5.987, 16.24], [6.633, 6.939, 7.456], [2.564, 8.233, 9.348], [5.746, 5.693, 6.968], [3.983, 5.654, 13.54], [9.728, 3.36, 6.149], [8.818, 9.239, 10.791], [6.505, 2.552, 15.01], [7.892, 8.933, 8.505], [2.79, 6.766, 13.224], [4.562, 0.267, 6.578], [6.863, 2.815, 7.643], [8.163, 7.665, 10.841], [1.63, 2.77, 12.032], [5.294, 6.026, 12.606], [6.691, 7.492, 10.167], [1.737, 2.535, 6.244], [1.404, 1.349, 7.32], [3.181, 6.99, 6.823], [0.318, 6.647, 9.835], [0.522, 5.616, 8.652], [4.098, 9.515, 7.444], [6.708, 6.548, 13.245], [4.098, 9.53, 13.16], [2.936, 9.624, 8.596], [5.341, 8.984, 8.333], [10.031, 4.957, 6.274], [2.538, 0.422, 11.346], [1.696, 6.51, 6.422], [1.243, 1.441, 11.201], [2.962, 8.074, 10.909], [4.772, 8.758, 15.737], [3.284, 7.019, 8.458], [5.412, 4.876, 8.329], [3.851, 0.449, 12.331], [0.798, 1.803, 9.688], [9.14, 4.713, 16.23], [1.871, 3.975, 7.012], [0.81, 8.441, 12.572], [6.883, 3.196, 6.048], [1.924, 7.426, 12.018], [2.483, 2.88, 13.431], [3.531, 8.483, 6.321], [8.388, 6.442, 19.676], [0.426, 2.668, 5.288], [5.272, 9.22, 14.242], [5.512, 3.273, 8.443], [0.095, 1.511, 8.276], [9.234, 6.734, 10.112], [1.53, 2.9, 14.713], [3.441, 4.184, 13.232], [1.281, 5.746, 16.184], [6.562, 4.777, 5.919], [5.193, 0.69, 11.453], [7.896, 7.222, 12.337], [8.437, 10.211, 9.328], [9.449, 0.382, 8.178], [4.343, 6.039, 6.243], [8.344, 2.953, 5.441], [6.373, 1.671, 10.906], [5.619, 2.751, 9.943], [4.296, 5.894, 15.099], [0.892, 5.282, 7.114], [4.426, 1.811, 6.201], [4.299, 2.592, 7.624], [5.72, 2.302, 5.353], [6.754, 1.52, 23.264], [-0.013, 2.618, 19.54], [1.502, 0.376, 23.683], [-0.335, 7.709, 19.539], [3.254, 1.527, 23.263], [5.016, 9.167, 20.059], [8.268, 4.987, 18.103], [1.499, 5.63, 23.691], [-0.249, 2.78, 21.685], [8.502, 8.07, 23.632], [6.784, 6.387, 17.632], [8.514, 9.039, 19.937], [3.43, 2.718, 19.479], [5.006, 0.376, 23.686], [8.805, 1.45, 16.828], [5.028, 4.036, 20.006], [0.328, 3.522, 17.803], [8.379, -0.092, 18.102], [6.529, 3.741, 17.812], [-0.251, 5.305, 21.876], [3.249, 6.78, 23.261], [-0.13, 9.15, 15.647], [8.502, 9.438, 22.154], [1.314, -0.102, 18.274], [6.743, 7.698, 19.63], [-0.437, 6.206, 17.935], [7.818, 0.787, 15.127], [3.308, 6.739, 17.801], [8.499, 5.628, 23.694], [-0.249, 1.523, 23.264], [5.003, 9.441, 22.158], [3.25, 9.586, 18.208], [5.001, 5.632, 23.69], [6.556, 8.945, 18.063], [9.567, 7.252, 15.503], [-0.51, 0.767, 19.074], [6.754, 0.055, 21.866], [5.001, 2.818, 23.638], [8.502, 2.815, 23.646], [1.501, 9.444, 22.155], [1.498, 8.071, 23.627], [-0.249, 8.031, 21.674], [6.752, 6.777, 23.263], [-0.249, 0.058, 21.868], [8.501, 4.187, 22.171], [6.761, 2.778, 21.685], [4.998, 8.072, 23.633], [6.35, 10.373, 14.125], [3.252, 8.032, 21.675], [6.369, 0.627, 16.798], [1.642, 5.213, 18.206], [4.987, 6.689, 19.71], [1.545, 3.989, 20.028], [5.151, 0.091, 18.454], [8.578, 3.658, 19.701], [6.756, 8.027, 21.676], [3.25, 5.304, 21.878], [1.398, 9.147, 19.995], [3.255, 0.058, 21.87], [5.002, 4.192, 22.168], [1.503, 2.817, 23.638], [9.072, 2.265, 14.39], [8.229, 9.421, 16.23], [9.381, 9.988, 14.076], [-0.25, 6.779, 23.26], [3.312, 4.177, 18.022], [3.261, 7.972, 19.518], [8.5, 0.371, 23.684], [1.497, 6.688, 19.603], [6.753, 5.304, 21.877], [1.499, 4.19, 22.167], [3.253, 2.78, 21.681], [3.532, 1.603, 13.428], [7.648, 3.45, 13.673], [1.121, 6.251, 11.184], [-0.028, 2.437, 15.883], [4.283, 1.861, 17.64], [3.085, 7.312, 15.854], [6.785, 8.005, 16.282], [4.951, 5.313, 18.281], [1.821, 1.524, 19.299], [5.752, 2.395, 16.636], [7.398, 5.376, 14.044], [4.827, 1.387, 19.997], [0.716, 0.48, 16.436], [-0.101, 0.777, 11.744], [6.288, 7.853, 14.148], [6.578, 2.634, 19.701], [10.035, 9.701, 12.409], [7.077, 0.834, 19.221], [7.162, 2.441, 12.05], [-0.218, 8.931, 17.866]]}, "run_times": ["melt and quench of 2 cells with the learned potential PET-MAD, 64 runs (164 atoms): 4,152 to 5,146 s each on 4 vCPUs (AMD EPYC).", "r²SCAN relaxation, 127 runs (164 atoms): 97 to 1,127 s each on 16 vCPUs (AMD EPYC, Intel Xeon).", "HSE06 single point, 4 runs (164 atoms): 407 to 981 s each on 16 vCPUs (AMD EPYC, Intel Xeon)."]}